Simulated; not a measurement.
{"formula": "Al2GeO4F2", "space_group": "Pnma", "property": "point defect", "of": {"defect": "O vacancy", "site": ["O", "4c", 0.0345, 0.25, 0.2786]}, "method": {"name": "r²SCAN supercell at one k-point, searched from several starting structures in PBEsol, corrected for its size, and set against HSE06's band edges", "program": "VASP 6.6.1, with our DFT code for the band edges and the permittivity, and pydefect 0.10.1 for the correction", "known_error": "Seven anion vacancies' levels were 0.6 eV from measured ones on average; formation energies were 0.5 eV off for Schottky and Frenkel pairs, nearly all in halides, and a like calculation of neutral oxygen vacancies was 0.8 eV off."}, "notes": ["The remaining notes are on the crystal's structure and ground state.", "The gap in r²SCAN is typically 20 to 30% too narrow, by our tests."], "caution": "Some of these results are doubtful; see the notes after them.", "values": {"host_band_gap_eV": 6.47, "stable_charges": [2, 0], "further_charges_may_be_stable": true, "transition_levels": [{"charges": "+2/0", "above_valence_band_eV": 2.49, "below_conduction_band_eV": 3.98}], "formation_energy_with_fermi_level_at_valence_band_top_eV": {"+2": -3.32, "+1": -0.8, "0": 1.66}, "formation_energy_with_fermi_level_in_mid_gap_eV": 1.66, "growth_for_these_energies": {"favours_the_defect": "most", "chemical_potentials_from_elements_at_0_K_eV": {"O": -3.0}, "in_equilibrium_with": ["elemental Ge", "solid AlF₃ from the Materials Project", "solid Al₂O₃ from the Materials Project"]}, "opposite_growth": {"chemical_potentials_from_elements_at_0_K_eV": {"O": -1.1}, "in_equilibrium_with": ["O₂ gas at 1000 K and 1 bar"], "adds_to_formation_energy_eV": 1.9}, "capture_of_a_carrier": {"charge_before": 2, "captures": "electron", "zero_phonon_line_eV": 3.95, "relaxation_energy_eV": 2.71, "mean_phonon_energy_meV": 40, "huang_rhys_factor": 67.5, "classical_barrier_to_nonradiative_capture_eV": 0.14, "emission_peak_if_radiative_eV": 1.23, "emission_width_at_300_K_eV": 0.96}}, "structure": {"cell": {"a": 8.988, "b": 8.529, "c": 4.758}, "sites": [["Al", "8d", 0.131, 0.082, 0.093], ["Ge", "4c", 0.4399, 0.25, 0.9003], ["O", "4c", 0.0345, 0.25, 0.2786], ["O", "4c", 0.2462, 0.25, 0.9563], ["O", "8d", 0.0088, 0.5838, 0.2063], ["F", "8d", 0.249, 0.5534, 0.8959]], "relaxed_in": "r²SCAN", "starting_structure": "a measured one from the Crystallography Open Database"}, "ground_state": {"method": "r²SCAN", "program": "our DFT code", "energy_above_hull_meV_per_atom": 0, "magnetic_order": "none"}, "notes_on_the_results": {"notes": ["Charges from +2 to 0 were calculated, in a supercell of 72 atoms whose images lie 9.5 Å apart. There, at one mean-value k-point, away from Γ, VASP relaxed ten defect structures with PBEsol, and then, with r²SCAN, the best at each charge that the defect held. A relaxation stops, often at its first step in the second functional, once it is predicted to gain under 4 meV more in the first or 8 meV in the second, and that gain is counted. One that runs out of steps may have up to 50 meV left. The size correction (after Kumagai and Oba) uses a static permittivity of 6.6 to 7.0 by axis. Of three sites it is on the one that is lowest at a charge of +2, by 0.28 and 0.47 eV in PBEsol. Its other charges were started only there, and on another site its levels may differ.", "Aligned by the mean electrostatic potential, HSE06's valence-band top lies 0.92 eV below r²SCAN's, and its conduction-band bottom 0.30 eV above r²SCAN's, whose gap is 5.25 eV with the supercell's settings. Unless it is said below, a deep level stays put while those edges move, so its depth changes by that edge's shift.", "The level (+2/0) takes more than one electron at once, but there the charge +1 lies 0.03 eV higher, so near that a negative U isn't shown.", "At a charge of +2, one Ge atom nearby moves 1.2 Å away from the site, and then has 3 O at 1.75 Å. At a charge of 0, its nearest Ge (at first 1.75 Å away) moves about 0.35 Å inwards, and its 2 nearest Al (at first 1.89 Å away) move about 0.1 Å outwards.", "At a charge of +2 the defect can capture an electron from the conduction-band bottom, which frees 3.95 eV. The atoms then move, by 10.4 amu^½ Å in mass-weighted distance, and give 2.71 eV to phonons, so the emission peaks at 1.23 eV. Of that relaxation, 0.30 eV is the correction for the cell's size, mostly for the ions' polarisation beyond it. The motion and its forces are only those within the cell. By the forces that set off that motion, the phonons' mean energy is 40 meV, and so the Huang–Rhys factor is 68. That makes the band 0.78 eV wide at half its height in the cold, and 0.96 eV at 300 K. The two states' parabolas cross 0.14 eV up, which is the classical barrier to capture without light. Any error in HSE06's gap passes into these energies. This capture is at the level (+2/+1), 2.52 eV above the valence-band top and 3.95 eV below the conduction-band bottom. That isn't among the levels above, since the state at a charge of +1 misses being stable by 0.03 eV where it comes nearest. In that state, with one unpaired electron and 44% of the atoms' spin on one Ge, its nearest Ge (at first 1.75 Å away) moves by under 0.05 Å on average, and its 2 nearest Al (at first 1.89 Å away) move about 0.25 Å outwards. Stiff modes rule the phonons' mean energy, so the Huang–Rhys factor is a lower bound. The electron is taken from its band's edge, though by this method it first traps itself in this crystal, by 0.31 eV, which would lower the zero-phonon line by as much. In our tests in GaN, this method's emission peaks were 0.15 to 0.9 eV too low.", "No run was made at a negative charge, since the search stops where PBEsol shows no level of the defect's own for more electrons, so such a state isn't ruled out.", "With the Fermi level at the valence-band top, F on O's site and a distant vacancy of F together cost 1.2 eV less, so there this vacancy may turn into such a pair.", "F₂ and O₂ are taken as no richer than at 1000 K and 1 bar, and all else is at 0 K. With the Fermi level less than 1.66 eV above the valence-band top its energy is below zero, so it would form until it had pushed the Fermi level back.", "Only the nearest neighbours are listed, so longer bonds may be left out. HSE06 often makes so wide a gap too narrow, by a few tenths of an eV or, in the widest, by over 2 eV, so levels may lie further from one edge or both than is given, and one just inside the true gap may be missed. The edges' error also passes into the formation energies of charged states, and of those with a shallow or localised carrier."]}, "run_times": {"this_property": ["Our DFT code, r²SCAN single point (36 atoms, 24 k-points): 13 s on 4 vCPUs (AMD EPYC).", "Our DFT code, HSE06 single point (36 atoms, 16 k-points): 64 s on 16 vCPUs (AMD EPYC).", "Our DFT code, r²SCAN single point with band energies (36 atoms, 54 k-points, bands at 4 k-points): 11 s on 16 vCPUs (AMD EPYC).", "Our DFT code, r²SCAN DFPT Γ-point phonons, permittivity and Born charges with their ground state (36 atoms, 24 k-points, further k-points of its own for the field's response): 81 s on 16 vCPUs (AMD EPYC).", "pydefect, finite-size charge corrections, 10 runs: 2 to 3 s each on 4 vCPUs (AMD EPYC), summing to 22 s.", "Its runs, timed or not, include those on the perfect crystal, and any on an element, but not those behind its hull of competing phases."]}}